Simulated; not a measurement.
{"formula": "K11Cd2Sb5", "space_group": "P-1", "property": "orbital make-up of the electronic states", "method": {"name": "r²SCAN+rVV10, with Löwdin's projections of the states", "program": "our DFT code", "known_error": "In our tests on 61 crystals, our DFT code and VASP agreed within 0.05 eV on a centre and 1 point on a share nine times in ten, but another choice of orbitals often changes a share by 10 to 60% of itself, and typically moves a centre by 0.1 eV, or by 0.3 for an early metal's d and 0.7 for a metal's p."}, "notes": ["Our DFT code projects the states on free atoms' orbitals, made orthogonal by Löwdin's method, and our own script averages over energy, so counts and shares are approximate.", "A shell's centre is the mean energy of the middle 80% of its filled states, over all its element's atoms, and its marks are the means around their 10% and 90% points. Its count includes its share of the bonds, so a formally empty shell has one too.", "In our tests against measurement (in arXiv:1505.05245 and arXiv:2007.11150), r²SCAN put the d states of Zn and Cd 1.6 to 3.2 eV too high.", "Energies are from the valence-band top, and states are counted down to −17 eV. A shell may have gaps between its marks, so its centre is a mean and needn't be a level. Weight in a distant band can pull a mark far out, and the centre too.", "The shares of the highest filled and the lowest empty state are means over any states that are degenerate with them. Those within 0.3 eV can differ, since a flatter band nearby can outweigh that state.", "These states are calculated without spin–orbit coupling, which would split Sb 5p.", "The remaining notes are on the crystal's structure and ground state.", "Without spin–orbit coupling, a narrow gap in r²SCAN+rVV10 of a compound of Sb, Te, Hg or Tl can be too wide as well as too narrow."], "caution": "Some of these results are doubtful; see the notes after them.", "values": {"filled_shells": {"K 3p": {"electrons_per_atom": 6.0, "centre_eV": -14.62, "lower_mark_eV": -14.9, "upper_mark_eV": -14.4}, "Cd 4d": {"electrons_per_atom": 10.0, "centre_eV": -8.42, "lower_mark_eV": -8.7, "upper_mark_eV": -7.7}, "Sb 5s": {"electrons_per_atom": 1.8, "centre_eV": -7.66, "lower_mark_eV": -8.7, "upper_mark_eV": -6.4}, "Sb 5p": {"electrons_per_atom": 4.7, "centre_eV": -0.64, "lower_mark_eV": -2.1, "upper_mark_eV": -0.1}}, "shares_within_0.3_eV_of_the_valence_band_top_percent": {"Sb 5p": 91, "Cd 4d": 1, "the rest": 9}, "shares_within_0.3_eV_of_the_conduction_band_bottom_percent": {"Sb 5s": 20, "Sb 5p": 16, "the rest": 64}, "shares_of_the_highest_filled_state_percent": {"Sb 5p": 94, "the rest": 5}, "shares_of_the_lowest_empty_state_percent": {"Sb 5s": 26, "Sb 5p": 6, "the rest": 68}}, "structure": {"cell": {"a": 9.869, "b": 11.942, "c": 12.773, "alpha": 103.54, "beta": 97.24, "gamma": 107.61}, "sites": [["K", "2i", 0.054, 0.2069, 0.2668], ["K", "2i", 0.126, 0.4067, 0.0169], ["K", "2i", 0.1428, 0.9245, 0.0362], ["K", "2i", 0.2058, 0.0594, 0.5711], ["K", "2i", 0.2057, 0.5785, 0.5703], ["K", "2i", 0.3056, 0.3945, 0.776], ["K", "2i", 0.3428, 0.9082, 0.7839], ["K", "2i", 0.3663, 0.8262, 0.4404], ["K", "2i", 0.365, 0.334, 0.469], ["K", "2i", 0.3958, 0.7508, 0.1415], ["K", "2i", 0.4157, 0.2712, 0.1351], ["Cd", "2i", 0.0543, 0.5429, 0.2824], ["Cd", "2i", 0.0539, 0.8752, 0.2859], ["Sb", "2i", 0.0004, 0.2641, 0.5518], ["Sb", "2i", 0.1899, 0.1318, 0.8655], ["Sb", "2i", 0.1915, 0.6472, 0.8661], ["Sb", "2i", 0.3389, 0.5275, 0.2997], ["Sb", "2i", 0.3403, 0.0442, 0.308]], "relaxed_in": "r²SCAN+rVV10", "starting_structure": "a calculated one from the Materials Project"}, "ground_state": {"method": "r²SCAN+rVV10", "program": "our DFT code", "energy_above_hull_meV_per_atom": 0, "magnetic_order": "none"}, "notes_on_the_results": {"notes": ["The highest energy at which K 3p holds most of the states is −14.28 eV, and the next band begins 5.40 eV above that.", "The rest of the states lies in shells that aren't named, such as most elements' outer s, or in no orbital, as between the atoms. At the conduction-band bottom it is so large that the named shells are a poor description. Most metals' empty p shells aren't projected on, so their neighbours' counts and shares take in part of that weight."]}, "run_times": {"this_property": ["Our DFT code, r²SCAN+rVV10 single point with density of states (36 atoms, 36 k-points, 150-point k-mesh for the density of states): 11 min on 16 vCPUs (AMD EPYC)."]}}